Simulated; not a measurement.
{"material": "amorphous SiO₂/largely crystalline HfO₂ with an oxide layer of Dy, at 3.6×10¹⁴ cations/cm²", "family": "thinner and thicker dipole layers between amorphous silica and largely crystalline hafnia", "design": {"dopant": "Dy", "codopant": null, "share": 50, "cations": 4}, "added_cations_1e14_per_cm2": {"Dy": 3.63}, "method": "Learned potentials made this structure. NEP89 quenched the two films, and PET-MAD relaxed them, and then, with every mass set to 25 u, melted the middle of the stack at 5000 K, held it at 3200 K for 4.5 ps, cooled it to 1400 K in 9 ps and then to 100 K, and relaxed it. r²SCAN in our DFT code at 500 eV (PAW, Γ point, dipole correction) then relaxed it for up to 12 steps, towards 0.12 eV/Å. Atoms tagged 0 stayed where the potentials put them, and those tagged 2 moved as one body. The undoped stacks' and crystalline oxides' values were calculated beforehand in our DFT code, with the same PAW files. A threshold shift is the vacuum step of a blank, which is the same stack with a layer of HfO₂, less this stack's. The learned potential is poor for open 4f shells, so it melted Y in place of Dy, and only the DFT relaxation tells the two apart. There Dy is trivalent, with its 4f electrons held in the core, so their levels are left out of the gap. The blank's layer has as many cations as this one. What HSE06 adds to the blank is taken from a blank with eight. No cell was tested for whether bonds still join the silica to the hafnia.", "check_against_measurements": "At this dose the method failed its check. With La, Al and Y, mean shifts from the blank were 0.165 V off, where predicting no shift gives 0.166, though the three came out in the measured order. From the stack with no layer, which wasn't the check's zero, they were 0.05 V off. The measured values were interpolated or scaled from other doses, and the other elements and quantities are unchecked at this one. Measured with Dy alone, in other stacks: about −0.25 V from a 1 nm cap, of which an unknown share reached the interface (Van Elshocht et al., Journal of Vacuum Science and Technology B 27, 209, 2009).", "limits": "There is no silicon channel, gate metal or fixed charge, and the layer was put at the interface by hand. The potentials have no explicit long-range electrostatics. PET-MAD's energies favour large dipoles more than r²SCAN's do, so it probably exaggerates differences between layers. The slab's free faces can set its gap. The melt's height is fixed by an assumed volume for each oxide, which the added thickness mostly repeats.", "note": "This is one small glass. Its step scatters from glass to glass by 0.6 to 1.2 V, depending on the layer, so only the mean of many is a prediction. A state's shares are as our DFT code divides it among the atoms, and another division would give other shares.", "caution": "Some of these results are doubtful; see the notes after them.", "zero_of_the_shifts": "The blank only adds HfO₂ to HfO₂, which should shift nothing, yet its vacuum step lies 0.21 ± 0.05 V from that of the stack with no layer, for an unknown cause. So the zero of these shifts is unsure by about that much, and those from the blank were mostly more negative than the measured ones. This layer's mean shift is negative from the blank and positive from the stack with no layer, so the calculation doesn't show which way it moves a threshold.", "threshold_shift_of_all_cells_V": {"mean": -0.096, "standard_error": 0.072, "cells": 127, "mean_from_the_stack_with_no_layer": 0.116}, "r2SCAN": {"vacuum_step_hafnia_less_silica_eV": -0.476, "slab_gap_eV": 3.499, "highest_filled_state_shares": {"O": 0.93, "Si": 0.0, "Hf": 0.04, "Dy": 0.02}, "lowest_empty_state_shares": {"O": 0.44, "Si": 0.0, "Hf": 0.56, "Dy": 0.0}, "threshold_shift_V": -0.607, "largest_force_left_eV_per_angstrom": 0.242, "dopants": {"Dy": {"effective_coordination_number": 5.11, "oxygen_bond_angstrom": 2.232, "share_of_its_oxygens_on_Si": 0.29, "share_of_its_oxygens_on_Hf": 0.76}}, "Si_O_Si_bridges": 44, "oxygens_on_one_Si": 8, "O_O_bonds": 0}, "structure_from_the_learned_potentials": {"cell_angstrom": [10.5, 10.5, 28.0], "elements": "O O Si Si Si Si O Si O O O Si O O O O O O O O Si Si Si Si O O O O O O O Si O O O O O O Si O Si O O O Si Si Si Si O O Si Si Si O O O Si O O O O O O Si Si Si O O O O O O Hf O O O Hf O Hf O O Hf Hf O Hf O O O O Hf O Hf Hf O O O O O O O O O O O O O O O O Hf O O Hf Hf O Hf O O O O Hf Hf Hf O Hf Hf Hf Hf O O O O O O Hf O O O O Hf Hf O O Hf O Dy Dy Dy O O Dy O O O", "tags": "0100001111100111010100100100001000100110110110111110111110110001001100001121112222212221222111221122212121111112122221121212122112112221121121211111111111", "positions_angstrom": [[1.488, 1.186, 7.116], [3.801, 1.254, 10.424], [5.208, 3.607, 6.46], [2.001, 6.512, 8.681], [0.108, 1.765, 7.811], [2.524, 10.424, 6.89], [0.393, 4.009, 11.196], [8.284, 1.132, 12.123], [4.555, 5.29, 10.138], [2.691, 10.305, 12.391], [7.151, 2.33, 12.219], [10.142, 4.735, 8.111], [2.964, 9.984, 8.409], [9.873, 8.807, 10.304], [4.811, 9.422, 10.208], [8.327, 0.255, 13.44], [0.076, 7.246, 5.317], [0.629, 9.825, 14.214], [6.92, 10.474, 6.329], [5.733, 9.504, 12.801], [5.449, 0.636, 6.663], [6.545, 5.991, 6.602], [4.656, 5.714, 11.7], [3.738, 6.014, 6.325], [5.057, 3.62, 8.077], [6.629, 3.815, 10.098], [7.717, 6.801, 5.846], [5.443, 2.107, 5.983], [2.614, 6.814, 5.493], [1.752, 9.341, 5.958], [1.814, 7.298, 10.088], [5.653, 4.68, 9.14], [9.348, 0.839, 7.301], [1.266, 7.563, 7.685], [7.196, 8.366, 10.814], [9.539, 5.99, 7.29], [3.376, 6.123, 7.91], [1.809, 2.121, 11.735], [9.611, 4.95, 10.926], [9.103, 8.836, 6.432], [5.685, 8.72, 11.409], [0.31, 1.851, 9.446], [10.342, 3.314, 7.33], [9.733, 1.824, 11.892], [6.99, 3.828, 11.662], [9.23, 7.217, 6.246], [3.173, 1.294, 11.949], [0.65, 0.205, 15.604], [5.03, 7.259, 11.774], [9.162, 4.602, 9.4], [0.422, 2.391, 10.995], [4.172, 0.146, 9.288], [1.89, 9.248, 13.287], [8.374, 4.632, 11.907], [10.086, 6.438, 11.222], [1.087, 8.255, 12.318], [0.464, 7.75, 10.924], [7.96, 9.428, 8.526], [3.963, 2.01, 13.16], [8.071, 0.29, 10.749], [6.523, 4.466, 6.034], [3.907, 4.44, 5.897], [3.986, 0.092, 6.143], [8.299, 9.322, 10.108], [1.427, 7.761, 6.068], [8.323, 10.082, 7.099], [5.886, 4.807, 12.431], [3.281, 5.339, 12.394], [5.176, 6.732, 6.135], [1.083, 5.178, 8.721], [6.45, 5.825, 8.253], [5.37, 0.556, 8.282], [10.014, 3.256, 16.023], [2.712, 3.842, 15.28], [7.491, 4.156, 20.861], [5.624, 7.174, 15.246], [2.358, 7.768, 16.161], [9.285, 5.195, 19.057], [7.492, 7.937, 22.24], [0.497, 6.69, 20.658], [3.992, 4.162, 20.87], [5.742, 5.272, 21.144], [3.99, 7.94, 22.246], [5.906, 5.616, 18.897], [5.742, 0.028, 21.153], [0.492, 4.161, 20.87], [9.242, 1.391, 22.633], [5.695, 3.696, 15.211], [2.241, 1.396, 22.64], [3.992, 2.692, 22.264], [5.742, 1.393, 22.63], [0.387, 6.434, 18.434], [4.276, 2.49, 15.126], [3.589, 2.476, 17.342], [2.242, 9.088, 22.677], [2.242, 3.84, 22.683], [0.124, 4.359, 14.165], [3.974, 8.852, 17.089], [9.238, 3.836, 22.682], [0.495, 9.415, 20.86], [3.984, 1.443, 20.677], [1.838, 7.928, 18.44], [2.24, 6.646, 22.624], [4.503, 0.632, 15.842], [7.49, 1.438, 20.675], [0.492, 4.95, 16.828], [5.612, 0.221, 18.74], [1.824, 10.103, 16.566], [1.501, 6.52, 14.634], [1.953, 4.856, 13.773], [0.594, 1.741, 15.245], [3.98, 6.691, 20.66], [7.331, 9.946, 18.105], [0.494, 7.938, 22.245], [5.744, 9.084, 22.672], [2.242, 0.034, 21.158], [7.492, 9.411, 20.854], [6.541, 8.2, 18.466], [9.871, 10.168, 16.479], [3.99, 9.415, 20.86], [0.467, 9.462, 18.247], [0.492, 2.691, 22.265], [2.432, 4.13, 17.38], [9.243, 6.641, 22.612], [9.855, 2.417, 19.007], [9.242, 5.272, 21.144], [2.241, 5.278, 21.149], [9.893, 6.118, 15.243], [3.204, 6.082, 16.887], [5.745, 3.838, 22.683], [8.733, 7.146, 14.077], [2.125, 0.058, 19.01], [5.74, 6.644, 22.611], [0.494, 1.443, 20.678], [7.492, 2.689, 22.261], [2.046, 5.212, 19.045], [8.795, 2.474, 17.42], [9.24, 9.081, 22.67], [0.341, 7.607, 16.55], [7.673, 6.526, 18.498], [9.243, 0.028, 21.153], [0.869, 2.748, 17.902], [7.49, 6.685, 20.656], [3.769, 0.386, 17.751], [8.584, 4.432, 15.393], [5.171, 9.183, 14.884], [6.762, 5.526, 14.754], [4.387, 7.169, 18.491], [7.101, 9.779, 16.206], [9.345, 0.308, 19.003], [8.663, 9.197, 14.766], [2.954, 8.678, 14.373], [8.343, 6.536, 16.671], [9.504, 8.033, 18.749]]}, "structure_after_r2SCAN": {"cell_angstrom": [10.5, 10.5, 28.0], "elements": "O O Si Si Si Si O Si O O O Si O O O O O O O O Si Si Si Si O O O O O O O Si O O O O O O Si O Si O O O Si Si Si Si O O Si Si Si O O O Si O O O O O O Si Si Si O O O O O O Hf O O O Hf O Hf O O Hf Hf O Hf O O O O Hf O Hf Hf O O O O O O O O O O O O O O O O Hf O O Hf Hf O Hf O O O O Hf Hf Hf O Hf Hf Hf Hf O O O O O O Hf O O O O Hf Hf O O Hf O Dy Dy Dy O O Dy O O O", "tags": "0100001111100111010100100100001000100110110110111110111110110001001100001121112222212221222111221122212121111112122221121212122112112221121121211111111111", "positions_angstrom": [[1.488, 1.186, 7.116], [3.665, 1.297, 10.32], [5.208, 3.607, 6.46], [2.001, 6.512, 8.681], [0.108, 1.765, 7.811], [2.524, 10.424, 6.89], [0.388, 4.119, 11.208], [8.208, 1.249, 12.09], [4.514, 5.28, 10.108], [2.523, 10.226, 12.144], [7.037, 2.386, 12.178], [10.142, 4.735, 8.111], [2.964, 9.984, 8.409], [9.852, 8.915, 10.219], [4.851, 9.54, 10.355], [8.314, 0.535, 13.485], [0.076, 7.246, 5.317], [0.37, 9.857, 13.796], [6.92, 10.474, 6.329], [5.936, 9.213, 13.003], [5.449, 0.636, 6.663], [6.545, 5.991, 6.602], [4.527, 5.704, 11.671], [3.738, 6.014, 6.325], [5.057, 3.62, 8.077], [6.614, 3.842, 10.101], [7.717, 6.801, 5.846], [5.443, 2.107, 5.983], [2.614, 6.814, 5.493], [1.752, 9.341, 5.958], [1.799, 7.316, 10.054], [5.653, 4.68, 9.14], [9.348, 0.839, 7.301], [1.266, 7.563, 7.685], [7.186, 8.336, 10.8], [9.539, 5.99, 7.29], [3.376, 6.123, 7.91], [1.726, 2.178, 11.759], [9.521, 4.961, 10.845], [9.103, 8.836, 6.432], [5.705, 8.669, 11.477], [0.352, 1.889, 9.428], [10.342, 3.314, 7.33], [9.6, 1.982, 11.724], [6.921, 3.894, 11.678], [9.23, 7.217, 6.246], [3.052, 1.239, 11.847], [0.162, 0.07, 15.237], [4.914, 7.258, 11.731], [9.144, 4.468, 9.353], [0.379, 2.473, 10.949], [4.172, 0.146, 9.288], [1.669, 9.215, 13.066], [8.304, 4.704, 11.838], [9.911, 6.492, 10.887], [0.94, 8.115, 12.185], [0.376, 7.763, 10.76], [7.96, 9.428, 8.526], [3.888, 1.821, 13.064], [7.976, 0.278, 10.8], [6.523, 4.466, 6.034], [3.907, 4.44, 5.897], [3.986, 0.092, 6.143], [8.256, 9.346, 10.106], [1.427, 7.761, 6.068], [8.323, 10.082, 7.099], [5.764, 4.818, 12.42], [3.17, 5.315, 12.38], [5.176, 6.732, 6.135], [1.083, 5.178, 8.721], [6.45, 5.825, 8.253], [5.37, 0.556, 8.282], [9.345, 3.021, 15.578], [2.296, 3.654, 14.916], [6.862, 3.886, 20.455], [4.957, 6.86, 15.66], [1.716, 7.547, 15.828], [8.665, 4.919, 18.669], [6.863, 7.666, 21.834], [-0.132, 6.42, 20.252], [3.363, 3.891, 20.464], [5.114, 5.002, 20.738], [3.361, 7.669, 21.84], [5.325, 5.26, 18.502], [5.113, -0.242, 20.746], [-0.137, 3.89, 20.464], [8.613, 1.121, 22.226], [5.259, 3.454, 15.352], [1.612, 1.125, 22.234], [3.363, 2.421, 21.858], [5.113, 1.123, 22.224], [-0.259, 6.195, 18.023], [3.847, 2.28, 15.065], [2.934, 2.231, 17.064], [1.613, 8.818, 22.271], [1.613, 3.57, 22.277], [-0.277, 4.12, 13.844], [3.339, 8.654, 16.888], [8.609, 3.566, 22.276], [-0.134, 9.144, 20.454], [3.355, 1.172, 20.271], [1.139, 7.702, 18.044], [1.611, 6.375, 22.217], [4.031, 0.384, 15.693], [6.861, 1.168, 20.269], [-0.189, 4.68, 16.428], [5.059, -0.081, 18.487], [1.259, 9.876, 16.236], [0.991, 6.311, 14.23], [1.533, 4.642, 13.39], [0.194, 1.634, 15.016], [3.351, 6.42, 20.254], [6.795, 9.601, 17.936], [-0.135, 7.668, 21.839], [5.115, 8.814, 22.266], [1.613, -0.236, 20.752], [6.863, 9.14, 20.448], [5.917, 7.879, 18.151], [9.348, 9.977, 16.001], [3.361, 9.145, 20.454], [-0.156, 9.263, 17.836], [-0.137, 2.421, 21.858], [1.732, 3.86, 16.994], [8.614, 6.371, 22.206], [9.176, 2.225, 18.627], [8.613, 5.001, 20.738], [1.612, 5.008, 20.743], [9.358, 5.898, 14.771], [2.462, 5.848, 16.524], [5.116, 3.567, 22.277], [8.26, 7.102, 13.747], [1.465, -0.18, 18.649], [5.111, 6.374, 22.204], [-0.135, 1.173, 20.271], [6.863, 2.419, 21.854], [1.39, 4.96, 18.642], [8.144, 2.323, 17.027], [8.612, 8.811, 22.264], [-0.291, 7.326, 16.138], [7.039, 6.219, 18.108], [8.614, -0.242, 20.747], [0.215, 2.511, 17.591], [6.861, 6.414, 20.25], [3.192, 0.152, 17.554], [8.023, 4.196, 14.738], [4.688, 8.865, 14.985], [6.141, 5.296, 14.811], [3.846, 6.818, 18.0], [6.607, 9.516, 16.018], [8.713, 0.063, 18.593], [7.949, 9.15, 14.35], [2.615, 8.512, 14.161], [7.733, 6.108, 16.28], [8.812, 7.813, 18.303]]}, "notes_on_the_results": {"known_limit": "Where our DFT code holds a lanthanide's 4f shell in the core, it uses pslibrary's PAW files with an added f projector. That projector was set by agreement with VASP, so a repeat in VASP isn't wholly independent. "}, "run_times": ["melt and quench of 2 cells with the learned potential PET-MAD, 64 runs (154 atoms): 2,453 to 8,651 s each on 4 vCPUs (AMD EPYC, Intel Xeon).", "r²SCAN relaxation in our DFT code, 128 runs (154 atoms): 119 to 1,497 s each on 16 vCPUs (AMD EPYC, Intel Xeon).", "HSE06 single point in our DFT code, 4 runs (154 atoms): 420 to 805 s each on 16 vCPUs (AMD EPYC, Intel Xeon)."]}